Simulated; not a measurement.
{"formula": "EuIrSn2", "space_group": "Cmcm", "property": "Mössbauer parameters", "of": {"nucleus": "193Ir"}, "method": {"name": "r²SCAN", "program": "dft", "known_error": "These runs use the DFT code's usual PAW data, as the ground state did."}, "notes": ["The hyperfine field rests on the calculated magnetic order, leaves out its orbital and dipolar parts, which can be as large, and isn't given as a value. It has hardly been tested at this nucleus, and may be several times off.", "Spin–orbit coupling is left out, which can move the gradients at and beside Eu, Ir and Sn. In our tests it moved some heavy elements' by next to nothing, and Bi's in Bi₂Se₃ by over half.", "The gradients are those of the magnetic state, whose order, uneven filling of the orbitals or slight distortion can give a site a gradient or an asymmetry that the structure's symmetry forbids.", "Where the asymmetry is near 1, the signs and Vzz's axis say little.", "The remaining notes are on the crystal's structure and ground state.", "r²SCAN puts Eu's filled 4f levels too high, which narrows the gap of a compound of divalent Eu or closes it, and its volume can be 5% too small.", "r²SCAN can choose the wrong magnetic order in a metal."], "caution": "The crystal's structure or ground state is in some doubt; see the notes after the results.", "structure": {"cell": {"a": 4.382, "b": 11.238, "c": 7.523}, "sites": [["Eu", "4c", 0, 0.065, 0.25], ["Ir", "4c", 0, 0.7884, 0.25], ["Sn", "8f", 0, 0.3513, 0.0481]], "relaxed_in": "r²SCAN", "starting_structure": "a calculated one from the Materials Project"}, "values": {"sites": {"Ir": {"isomer_shift_mm_per_s": -0.18, "quadrupole_splitting_mm_per_s": -1.69, "Vzz_1e21_V_per_m2": -9.76, "asymmetry": 0.89, "Vzz_axis": "along a", "contact_hyperfine_field_T": null}}}, "ground_state": {"method": "r²SCAN", "program": "dft", "energy_above_hull_meV_per_atom": 0, "magnetic_order": "antiferromagnetic", "kind_of_order_is_decided_in_this_method": false}, "notes_on_the_results": {"notes": ["The parameters are for atoms at rest. Velocities are for the γ ray of 73 keV. The splitting has the sign of eQVzz, for the ground level's tabulated quadrupole moment Q of +751 mb (Stone, IAEA, INDC(NDS)-0833, 2021).", "At Ir the calculation gives a contact hyperfine field of size 3.7 T.", "By Löwdin's projections in the DFT code, Ir's d orbitals hold 8.19 electrons, and dxy + dx²−y² − (dxz + dyz)/2 − dz² is −0.07, with z along the axis of Vzz. These counts move charge from anions to cations, so they compare only between sites with like neighbours, and to about 0.03 electron. A positive imbalance makes Vzz more positive, but uneven p orbitals, which aren't counted, often outweigh it.", "The isomer shift is against Ir metal, from the density at the nucleus by a straight line that is fitted to the measured shifts of 7 sites. So few sites make the known error itself unsure, and five of them are complex ions, which we calculated in salts of our own choice.", "The remaining notes are on the crystal's structure and ground state.", "The magnetic order is undecided, since the lowest states are too close to rank with confidence.", "Spin–orbit coupling takes the ground state's density of states at the Fermi level from 0.54 to 0.75 per eV per atom. So large a change may come from a sharp peak, and is then unreliable."]}, "run_times": {"this_property": ["r²SCAN single point with electric field gradients (16 atoms, 480 k-points, spin-polarised): 77 s on 16 vCPUs (Intel Xeon).", "r²SCAN single point with electric field gradients on a coarser k-mesh as a check (16 atoms, 240 k-points, spin-polarised): 78 s on 16 vCPUs (Intel Xeon).", "r²SCAN single point (16 atoms, 270 k-points, spin-polarised): 64 s on 16 vCPUs (AMD EPYC).", "Together these used 58 vCPU-minutes."]}}